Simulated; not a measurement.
{"formula": "SrAu2InAl", "space_group": "I-4m2", "property": "relaxed structure and formation energy", "method": {"name": "r²SCAN", "program": "our DFT code", "known_error": "On alloys and other crystals with few anions or none in our tests, it missed measured formation enthalpies by 0.05 eV per atom and volumes by 1.5% on average. Its competing phases and elements may have used any of our builds. Put on one zero, their energies agreed within 0.13 meV per atom in nine of ten, but about one magnetic run in fifty ended in another state."}, "notes": ["A learned potential took the relaxation's first steps, and DFT finished it. No distortion of lower symmetry was looked for, except any that an order of spins or orbitals brings, so the crystal may be unstable against one.", "The values with spin–orbit coupling rest on a further run, with no atom moved. All the others leave it out. In our tests on six compounds, our DFT code and VASP differed by 0.01 eV per atom on average in the coupling's effect on the formation energy.", "The hull is built from a list of measured and predicted phases of these elements, in the same method. Most of those were relaxed by a learned potential and then loosely by DFT, which in a few left the potential's cell as it was.", "In our tests the cohesive energies of 22 transition metals missed by 0.4 eV per atom on average, and a compound carries its elements' errors in proportion.", "The states at the Fermi level are averaged over about 0.1 eV.", "The formation energy is relative to fcc Sr (ferromagnetic in r²SCAN, unlike the real metal; the moments lower that metal by about 8 meV per Sr atom), fcc Au, tetragonal In and fcc Al."], "values": {"formation_energy_eV_per_atom": -0.619, "energy_above_hull_meV_per_atom": 63, "cohesive_energy_eV_per_atom": 3.55, "band_gap_eV": 0.0, "states_at_fermi_level_per_eV_per_atom": 0.5, "unenhanced_sommerfeld_coefficient_mJ_per_K2_per_mol_of_atoms": 1.18, "density_g_per_cm3": 8.92, "volume_Å3_per_atom": 23.21, "magnetic_order": "none", "formation_energy_with_spin_orbit_eV_per_atom": -0.642, "band_gap_with_spin_orbit_eV": 0.0, "states_at_fermi_level_with_spin_orbit_per_eV_per_atom": 0.51, "dimensions_of_bonding": 3, "is_polar": false, "nearest_neighbours_Å": {"Au–Al": 2.71, "Au–In": 2.71, "Sr–Au": 3.43}, "neighbours": {"Sr": "8 Au at 3.43 Å, 4 In at 3.69 Å and 4 Al at 3.69 Å", "Au": "2 In at 2.71 Å, 2 Al at 2.71 Å, 1 Au at 2.79 Å and 4 Sr at 3.43 Å", "In": "4 Au at 2.71 Å, 4 Al at 3.14 Å and 4 Sr at 3.69 Å [distorted cuboctahedron]", "Al": "4 Au at 2.71 Å, 4 In at 3.14 Å and 4 Sr at 3.69 Å [distorted cuboctahedron]"}, "lowest_mixture_of_other_formulas": [{"formula": "SrAu3Al2", "space_group": "Pnma", "share_of_atoms": 0.6, "formation_energy_eV_per_atom": -0.698, "structure_is_from": "the Materials Project"}, {"formula": "Sr2Au3In4", "space_group": "P-62m", "share_of_atoms": 0.3, "formation_energy_eV_per_atom": -0.649, "structure_is_from": "the Materials Project"}, {"formula": "SrIn2", "space_group": "P6_3/mmc", "share_of_atoms": 0.1, "formation_energy_eV_per_atom": -0.621, "structure_is_from": "the Materials Project"}], "energy_above_that_mixture_meV_per_atom": 56}, "structure": {"cell": {"a": 4.435, "c": 11.804}, "sites": [["Sr", "2a", 0, 0, 0], ["Au", "4e", 0, 0, 0.3819], ["In", "2c", 0, 0.5, 0.25], ["Al", "2d", 0, 0.5, 0.75]], "relaxed_in": "r²SCAN", "before_relaxation": {"source": "a calculated one from the Alexandria database", "space_group": "I-4m2", "cell": {"a": 4.464, "c": 11.975}, "sites": [["Sr", "2a", 0, 0, 0], ["Au", "4e", 0, 0, 0.3829], ["In", "2c", 0, 0.5, 0.25], ["Al", "2d", 0, 0.5, 0.75]]}}, "notes_on_the_results": {"notes": ["The crystal lies 63 meV per atom above another structure of this formula, one from OQMD in space group P4/nmm. That structure has a formation energy of −0.683 eV per atom and 23.1 Å³ per atom, and is listed with 10 atoms in its primitive cell. On its own mesh of k-points, that structure's gap is zero in r²SCAN.", "No lower state came from starting with parallel spins."]}, "run_times": {"relaxation_and_ground_state": ["The learned potential PET-MAD, first guess at the structure, which DFT may not use (5 atoms): 12 s on 4 vCPUs (AMD EPYC).", "Our DFT code, r²SCAN single point, 5 runs (5 atoms): from 6 s to 14 s (both of those: 256 k-points, spin-polarised, light settings) on 4 vCPUs, summing to 49 s.", "Our DFT code, r²SCAN relaxation (5 atoms, 400 k-points, 5 steps): 9 s on 4 vCPUs (AMD EPYC).", "Our DFT code, r²SCAN single point with band energies (5 atoms, 400 k-points, bands at 184 k-points): 11 s on 4 vCPUs (AMD EPYC).", "Our DFT code, r²SCAN single point with density of states (5 atoms, 147 k-points, 1,176-point k-mesh for the density of states): 8 s on 4 vCPUs (AMD EPYC).", "Our DFT code, r²SCAN+SOC single point with density of states (5 atoms, 147 k-points, 1,176-point k-mesh for the density of states): 8 s on 16 vCPUs (AMD EPYC).", "Together these used 8.1 vCPU-minutes."]}}